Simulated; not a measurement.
{"formula": "Na2Ta4O11", "space_group": "R-3c", "property": "surface energy and band edges", "of": {"face": "(1 0 -1 1)", "terminations": ["TaO3, with O at 0.14 Å beneath it as cut", "O, with Na at 0.31 Å beneath it as cut"]}, "method": {"name": "r²SCAN on a slab", "program": "dft"}, "notes": ["The cut parts a slightly buckled plane of atoms, and a face that ends in the whole plane can have very different values.", "The cut breaks 13.0 Ta–O (1.98 to 2.41 Å) and 7.8 Na–O (2.45 to 2.72 Å) bonds per nm², for the two new faces together.", "The slab's two sides differ, so its energy and stress are their means, and any pair of numbers is in the order of the terminations.", "The slab is bare and stoichiometric. A learned potential (PET-OMat) chose its cut.", "The values leave out spin–orbit coupling.", "The remaining notes are on the crystal's structure and ground state.", "In a wide-gap oxide of Ti, V, Nb, Ta, Mo or W, the gap in r²SCAN is typically 0 to 15% below the measured edge of absorption, by our tests.", "With spin–orbit coupling a gap in r²SCAN is usually too narrow, so it needn't be nearer the real one than the gap without."], "caution": "Some of these results are doubtful; see the notes after them.", "values": {"mean_surface_energy_J_per_m2": null, "ionisation_energy_eV": null, "electron_affinity_eV": null}, "structure": {"cell": {"a": 6.212, "c": 36.685}, "sites": [["Na", "12c", 0, 0, 0.1655], ["Ta", "6b", 0, 0, 0], ["Ta", "18e", 0.3633, 0, 0.25], ["O", "12c", 0, 0, 0.0939], ["O", "18e", 0.752, 0, 0.25], ["O", "36f", 0.0319, 0.2775, 0.5307]], "relaxed_in": "r²SCAN", "starting_structure": "a measured one from the Crystallography Open Database", "slab": {"atoms": 102, "thickness_A": 16.0, "surface_cell": {"a": 6.21, "b": 12.74, "gamma": 104.1}}}, "ground_state": {"method": "r²SCAN", "program": "dft", "energy_above_hull_meV_per_atom": 0, "magnetic_order": "none"}, "notes_on_the_results": {"notes": ["As cut, the slab has an electric field inside, from a polar cut or from charge that passes between its sides, and it wasn't relaxed. Another termination of this face needn't have one. Such a field tilts a slab's levels, and makes its energy depend on its thickness. So its figures are unreliable, and none is given as a value.", "The remaining notes are on the crystal's structure and ground state.", "The ground state's band edges weren't searched for again with spin–orbit coupling, so its gap with that may be too wide."], "on_the_method": {"known_error": "None applies, since it gives no value."}}, "run_times": {"this_property": ["The learned potential PET-OMat, first guess at the structure, which DFT may not use (34 atoms): 9 s on 4 vCPUs (Intel Xeon).", "The learned potential PET-OMat, screening and relaxations of candidate slabs, 5 runs: from 2.6 min (at most 128 atoms, 1 face) to 11 min (at most 128 atoms, 7 faces) on 16 vCPUs (AMD EPYC), summing to 31 min.", "r²SCAN relaxation in a fixed cell, 6 runs (cell with vacuum): from 33 s (68 atoms, 6 k-points, 7 steps) to 4.0 min (170 atoms, 6 k-points, 10 steps) on 16 vCPUs, summing to 9.6 min.", "r²SCAN single point, 17 runs: from 16 s (136 atoms, 2 k-points, cell with vacuum) to 4.8 min (170 atoms, 8 k-points, cell with vacuum) on 16 vCPUs, summing to 22 min.", "r²SCAN single point, 4 runs (34 atoms): from 26 s (32 k-points) to 1.8 min (48 k-points) on 4 vCPUs (Intel Xeon), summing to 4.2 min.", "r²SCAN single point with band energies, 3 runs (cell with vacuum): from 80 s (102 atoms, 8 k-points, bands at 17 k-points) to 3.0 min (170 atoms, 8 k-points, bands at 14 k-points) on 16 vCPUs (AMD EPYC), summing to 6.9 min.", "r²SCAN single point with band energies, 2 runs (34 atoms, bands at 1 k-point): 8 s (16 k-points) and 21 s (25 k-points) on 4 vCPUs (Intel Xeon).", "HSE06 single point, 4 runs: from 16 s (34 atoms, 16 k-points) to 2.8 min (68 atoms, 2 k-points, cell with vacuum) on 16 vCPUs, summing to 6.0 min.", "Together these used 21 vCPU-hours.", "These runs were for 5 cuts of its faces together."]}}